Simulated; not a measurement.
{"formula": "Ba2Cu(AsO4)2", "space_group": "C2/m", "property": "lattice thermal conductivity", "of": {"temperature_K": 600}, "method": {"name": "the phonons' Boltzmann equation with three-phonon, four-phonon and isotope scattering but none by spins, and wave-like tunnelling between branches, on forces from r²SCAN", "program": "The DFT code, phono3py 4.13 and FourPhonon 1.3, with our own scripts for the force constants", "known_error": "In our test of r²SCAN near 300 K on 7 crystals with such strongly damped phonons, it was typically a factor of 1.4 from the measured value, and mostly too low. None of those was a metal or a magnet, or held hydrogen."}, "notes": ["The crystal is taken as perfectly ordered, and any mixing of its elements on one kind of site, as in a solid solution, would usually lower the conductivity, and greatly if their masses differ widely.", "The conductivity is a mean over directions, for the perfect lattice as it is at 0 K, whether or not that survives to this temperature.", "The force constants were fitted to the forces in 54 randomly displaced supercells, with Born charges found by perturbation theory with PBEsol+U, on the crystal as relaxed in that, with a U of 7 eV on Cu.", "The strongest bonds set the cubic forces' share, which says little of a loosely held atom.", "The carriers' medians are weighted by the heat that each mode carries, and that of the free path needn't be the product of the other two. These medians follow whichever modes still carry the heat, so more scattering can raise them.", "Branches are counted from the lowest at each wavevector.", "The phonons' mesh has 630 wavevectors, and a listed mode's share of the heat is that of all its equivalent wavevectors together. The modes nearest Γ also stand for the longer waves that the mesh misses, so their shares, and those of the lowest frequencies, depend on the mesh. The four-phonon rates are sampled at random, so the lifetime and share of a mode that is scattered mostly that way can be far off.", "Tunnelling between branches is in the conductivity, and is left out of the shares of the heat and of the medians.", "An element's sites are numbered in the order in which the structure lists them.", "The heat capacity and the diffusivity too are the vibrations' alone.", "Wavevectors q are in the reciprocal axes of the conventional cell.", "The remaining notes are on the crystal's structure and ground state.", "r²SCAN can choose the wrong magnetic order, or give one to a crystal that really has none."], "caution": "Some of these results are doubtful; see the notes after them.", "structure": {"cell": {"a": 12.417, "b": 5.323, "c": 7.095, "beta": 106.93}, "sites": [["Ba", "4i", 0.3266, 0, 0.283], ["Cu", "2a", 0, 0, 0], ["As", "4i", 0.3667, 0, 0.7978], ["O", "4i", 0.2337, 0, 0.6473], ["O", "4i", 0.4567, 0, 0.6641], ["O", "8j", 0.1212, 0.2443, 0.0507]], "relaxed_in": "r²SCAN", "starting_structure": "a calculated one, made by putting other elements into a structure from the Materials Project or the Crystallography Open Database and relaxing it with the learned potential PET-OMat"}, "values": {"conductivity_W_per_m_K": 1.3, "conductivity_by_axis_W_per_m_K": {"a": 1.2, "b": 1.4, "c": 1.1}, "principal_conductivities_W_per_m_K": [1.1, 1.3, 1.4], "isotopically_pure_conductivity_W_per_m_K": 1.3, "conductivity_in_100_nm_grains_W_per_m_K": 1.1, "conductivity_by_axis_within_one_100_nm_grain_W_per_m_K": {"a": 1.0, "b": 1.4, "c": 1.0}, "frequency_below_which_heat_is_carried_in_100_nm_grains_cm-1": {"50%": 53, "90%": 394}, "percent_of_heat_by_the_lowest_three_branches_in_100_nm_grains": 62, "lattice_thermal_diffusivity_mm2_per_s": 0.57, "isochoric_heat_capacity_MJ_per_m3_K": 2.21, "heat_carriers": {"median_free_path_nm": 5.7, "median_speed_km_per_s": 2.2, "median_lifetime_ps": 2.4, "percent_of_heat_capacity_that_carries_half_the_heat": 1.5}, "frequency_below_which_heat_is_carried_cm-1": {"50%": 49, "90%": 381}, "percent_of_heat_by_frequency_cm-1": {"0 to 50": 51, "50 to 100": 23, "100 to 150": 6, "150 to 200": 3, "200 to 250": 3, "250 to 300": 2, "300 to 350": 1, "350 to 400": 3, "400 to 450": 4, "over 450": 5}, "percent_of_heat_by_branch": {"1": 24, "2": 26, "3": 17, "4": 3, "5": 3, "6": 1, "7 to 39": 26}, "modes_that_carry_the_most_heat": [{"branch": 2, "at": "q = (1/5, 0, 0)", "equivalent_wavevectors": 2, "frequency_cm-1": 12, "speed_km_per_s": 2.2, "lifetime_ps": 62, "percent_of_heat": 2.9}, {"branch": 3, "at": "q = (1/5, 0, 0)", "equivalent_wavevectors": 2, "frequency_cm-1": 26, "speed_km_per_s": 4.6, "lifetime_ps": 13, "percent_of_heat": 2.6}, {"branch": 1, "at": "q = (1/5, 1/9, 0)", "equivalent_wavevectors": 4, "frequency_cm-1": 15, "speed_km_per_s": 1.9, "lifetime_ps": 24, "percent_of_heat": 1.9}, {"branch": 2, "at": "q = (0, 0, 1/7)", "equivalent_wavevectors": 2, "frequency_cm-1": 15, "speed_km_per_s": 2.2, "lifetime_ps": 31, "percent_of_heat": 1.9}, {"branch": 3, "at": "q = (0, 1/9, 0)", "equivalent_wavevectors": 2, "frequency_cm-1": 38, "speed_km_per_s": 4.9, "lifetime_ps": 4.7, "percent_of_heat": 1.5}, {"branch": 3, "at": "q = (1/5, 1/9, −1/7)", "equivalent_wavevectors": 4, "frequency_cm-1": 43, "speed_km_per_s": 4.2, "lifetime_ps": 3.7, "percent_of_heat": 1.3}, {"branch": 3, "at": "q = (0, 0, 1/7)", "equivalent_wavevectors": 2, "frequency_cm-1": 30, "speed_km_per_s": 4.1, "lifetime_ps": 6.1, "percent_of_heat": 1.3}, {"branch": 3, "at": "q = (1/5, 0, −1/7)", "equivalent_wavevectors": 2, "frequency_cm-1": 32, "speed_km_per_s": 4.2, "lifetime_ps": 6.3, "percent_of_heat": 1.3}], "heat_capacity_weighted_anharmonic_linewidth_percent_of_frequency": 7.0, "that_linewidth_without_four_phonon_scattering_percent": 4.6, "cubic_forces_at_classical_thermal_displacements_percent_of_harmonic": 24, "four_phonon_percent_of_heat_carrying_phonons_scattering": 28, "tunnelling_percent_of_conductivity": 27}, "ground_state": {"method": "r²SCAN", "program": "dft", "energy_above_hull_meV_per_atom": 5, "magnetic_order": "antiferromagnetic"}, "notes_on_the_results": {"notes": ["The direction of the lowest principal value lies 20° from c.", "The forces are those of the antiferromagnetic state that was calculated, at 0 K. Its spins then have less symmetry than the crystal, so the fit averages the force constants over their domains, and misses the harmonic forces by 0.6%. Heat that the spins carry is left out, and so is their scattering of phonons. That scattering would lower the lattice's part, above all where the spins are disordered. In our test at 300 K, MnF₂, MnO and MnTe, and NiO and Fe₂O₃ with a U, came out at 0.7 to 1.4 times their measured conductivities, but Cr₂O₃ at 3.4 times.", "The conductivity would be 35% higher without four-phonon scattering, and unchanged in the relaxation-time approximation.", "Our own correction for the longest sound waves, which phono3py's mesh samples poorly, gives 8% of the conductivity.", "The grains' walls are taken to scatter every phonon. The conductivity in grains includes 0.34 W/(m K) of tunnelling, which was calculated again with the walls' scattering added to the modes' widths. The values by axis within one grain include tunnelling.", "Tunnelling isn't calculated again for the mean values without four-phonon scattering and with one isotope of each element, but is held at 0.34 W/(m K).", "By the fitted force constants, the lowest optical mode at Γ is 63 cm⁻¹, moving the atoms mostly along b, with 51% of its kinetic energy on Ba, 28% on O (19% on O2) and 21% on As; and the lowest mode of the waves that double the cell, at q = (0, 0, 1/2), is 35 cm⁻¹, moving the atoms mostly along b, with 42% of its kinetic energy on Ba, 25% on As, 20% on O (14% on O3) and 13% on Cu. Under 40 cm⁻¹ the fit can be off by tens of cm⁻¹, and can hide a weak instability. A mode can be low because its atoms are heavy, so these shares needn't show which atom is held most loosely.", "At 600 K its phonons are strongly damped. Heat then also shifts their frequencies, which is left out, and can change the value by a third or more.", "A separate calculation of its harmonic spectrum, by frozen waves, found no imaginary mode at its own wavevectors.", "The remaining notes are on the crystal's structure and ground state.", "Without a U, the gap in r²SCAN of a compound with moments on an open d shell can be several times too narrow."]}, "run_times": {"this_property": ["Drawing of randomly displaced supercells: 2 s on 4 vCPUs (AMD EPYC).", "r²SCAN single point, 58 runs (spin-polarised): from 16 s (78 atoms, 4 k-points) to 2.4 min (130 atoms, 12 k-points) on 16 vCPUs (AMD EPYC), summing to 47 min.", "PBEsol+U single point, 3 runs (26 atoms, spin-polarised): from 7 s (24 k-points) to 29 s (112 k-points) on 16 vCPUs (AMD EPYC), summing to 45 s.", "PBEsol+U search for the lowest filling of the orbitals (26 atoms, 8 k-points, spin-polarised, light settings): 23 s on 4 vCPUs (AMD EPYC).", "PBEsol+U relaxation (26 atoms, 24 k-points, spin-polarised, 5 steps): 20 s on 16 vCPUs (AMD EPYC).", "PBEsol+U single point with band energies, 3 runs (26 atoms, 112 k-points, spin-polarised): from 24 s (bands at 15 k-points) to 50 s (bands at 107 k-points) on 16 vCPUs (AMD EPYC), summing to 1.9 min.", "PBEsol+U DFPT permittivity and Born charges with their ground state (26 atoms, 36 k-points, further k-points of its own for the field's response, spin-polarised): 1.7 min on 16 vCPUs (AMD EPYC).", "phono3py and FourPhonon, phonon Boltzmann transport with three-phonon scattering and randomly sampled four-phonon processes, after a fit of force constants to given forces (13 atoms, 630 three-phonon q-points): 10 min on 16 vCPUs (AMD EPYC).", "Together these used 17 vCPU-hours."]}}